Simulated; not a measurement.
{"series": "CH3CH(CH3)NCHCH*, on the clean faces of conductors", "what_changes": "the face", "about": "These values are gathered from the members' own records, and the series may have further members that aren't given here. A pair of members is compared in the methods that have both. The methods disagree on it if two put it in opposite orders, each by more than any stated margin, and it's otherwise too close to tell if one is within that margin. Signs are counted likewise. A percentage is null where the mean size is within the margin. Agreement between methods doesn't show that they're right.", "quantities": [{"quantity": "the energy of 5 CH4(g) + NH3(g) → CH3CH(CH3)NCHCH* + 7 H2(g), in eV", "methods_and_checks": ["Plane-wave PAW DFT. rev-vdW-DF2 made the structures and vibrations, from starts that learned potentials proposed, and r²SCAN+rVV10, optB88-vdW and RPBE are single points on those structures. optB88-vdW is close kin to rev-vdW-DF2, so their agreement shows little, and RPBE has no dispersion, so it binds large fragments too weakly. A star marks what is adsorbed. Each fragment is alone in its cell on a clean face, where a film that grows is crowded and rough. Energies are electronic, with no zero-point energy unless they say so. Against 9 binding energies of H, O and small molecules on Ru, Rh and Ir, derived from measurements, the mean absolute error was 0.33 eV (29% of the mean size) in rev-vdW-DF2, 0.49 (43%) in r²SCAN+rVV10, 0.33 (29%) in optB88-vdW and 0.29 (25%) in RPBE. In rev-vdW-DF2, all of them were too strong. RPBE's error is mostly that of NH₃ and two alkanes, which it binds too weakly or not at all. In rev-vdW-DF2, 7 differences between them of over 0.2 eV (0.61 on average) were 25% off, and 100% had the right sign. So rev-vdW-DF2 missed our pass mark (0.2 eV and 25%, with differences under 50% off and 85% right in sign). Trends between faces are barely tested. No measured case had a halogen, a precursor or a large ligand, or was on Mo or a compound."], "members": [{"member": "NiAl(100)", "rev-vdW-DF2": 2.48, "r²SCAN+rVV10": 2.96, "optB88-vdW": 2.29, "RPBE": 4.27}, {"member": "NiSi(010)", "rev-vdW-DF2": 3.16, "r²SCAN+rVV10": 3.46, "optB88-vdW": 3.07, "RPBE": 5.1}, {"member": "NiSi(111)", "rev-vdW-DF2": 2.86, "r²SCAN+rVV10": 3.2, "optB88-vdW": 2.77, "RPBE": 4.75}, {"member": "NiSi₂(111)", "rev-vdW-DF2": 3.77, "r²SCAN+rVV10": 4.25, "optB88-vdW": 3.6, "RPBE": 5.52}, {"member": "Ni₂Al₃(10-11)", "rev-vdW-DF2": 2.74, "r²SCAN+rVV10": 3.3, "optB88-vdW": 2.55, "RPBE": 4.38}], "agreement": {"margin": 0.05, "all methods but RPBE": {"on_each_member's_sign": {"agree": 5, "disagree": 0}, "on_each_pair's_order": {"agree": 9, "disagree": 1}}, "all methods": {"on_each_member's_sign": {"agree": 5, "disagree": 0}, "on_each_pair's_order": {"agree": 9, "disagree": 1}}, "r²SCAN+rVV10 against rev-vdW-DF2": {"on_each_member's_sign": {"agree": 5, "disagree": 0}, "on_each_pair's_order": {"agree": 9, "disagree": 1}, "mean_difference": 0.432, "mean_absolute_difference_as_percent_of_the_mean_size": 14.4, "mean_absolute_difference_in_changes_between_members_as_percent_of_their_mean_size": 22.0}, "optB88-vdW against rev-vdW-DF2": {"on_each_member's_sign": {"agree": 5, "disagree": 0}, "on_each_pair's_order": {"agree": 10, "disagree": 0}, "mean_difference": -0.146, "mean_absolute_difference_as_percent_of_the_mean_size": 4.9, "mean_absolute_difference_in_changes_between_members_as_percent_of_their_mean_size": 10.0}, "RPBE against rev-vdW-DF2": {"on_each_member's_sign": {"agree": 5, "disagree": 0}, "on_each_pair's_order": {"agree": 10, "disagree": 0}, "mean_difference": 1.8, "mean_absolute_difference_as_percent_of_the_mean_size": 60.0, "mean_absolute_difference_in_changes_between_members_as_percent_of_their_mean_size": 24.7}}}]}